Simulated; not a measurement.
{"formula": "YCrWO6", "space_group": "P-31c", "property": "refractive index and optical absorption", "method": {"name": "r²SCAN+U by independent particles, moved to HSE06's gap, without excitons, local fields, phonons or spin–orbit coupling", "program": "dft", "known_error": "We have no test on magnets, and in our tests on 54 other crystals with direct gaps over 1.2 eV, it missed the refractive index measured below the gap by 3% on average."}, "notes": ["In a magnet one shift for all transitions is crude, and those within an ion's own shell, which colour many such crystals, are missing. If p, d or f levels of W form a band edge, spin–orbit coupling mixes them, which can brighten a weak or forbidden transition, though not one that parity forbids.", "Spin–orbit coupling, which is left out, narrows the band gap by an estimated 0.12 eV, and may move the onsets by as much.", "The onsets share the error of HSE06's gap. In our tests on 44 magnetic insulators of 3d metals, HSE06 missed the measured gap, mostly an edge of absorption, by 0.7 eV on average, and was usually too wide.", "The remaining notes are on the crystal's structure and ground state.", "In our tests on oxides, the gap in r²SCAN with a U missed measured ones by 0.5 eV on average, and was about as often too wide as too narrow.", "With spin–orbit coupling a gap in r²SCAN+U is usually too narrow, so it needn't be nearer the real one than the gap without.", "r²SCAN+U can choose the wrong magnetic order, or give one to a crystal that really has none."], "caution": "The crystal's structure or ground state is in some doubt; see the notes after the results.", "structure": {"cell": {"a": 5.1, "c": 9.722}, "sites": [["Y", "2b", 0, 0, 0], ["Cr", "2c", "1/3", "2/3", 0.25], ["W", "2d", "2/3", "1/3", 0.25], ["O", "12i", 0.0096, 0.3655, 0.6404]], "relaxed_in": "r²SCAN+U (U = 1 eV on Cr and 3 eV on W)", "starting_structure": "a calculated one from the Open Quantum Materials Database"}, "values": {"refractive_index_at_long_wavelengths": 2.12, "electronic_permittivity": 4.51, "refractive_index_at_589_nm": 2.19, "refractive_index_at_589_nm_by_polarisation": {"across c": 2.22, "along c": 2.12}, "birefringence_at_long_wavelengths": 0.093, "birefringence_at_589_nm": 0.102, "abbe_number": 24, "onset_of_direct_absorption_at_1_per_μm_eV": 3.92, "onset_above_band_gap_eV": 0.2, "onset_of_direct_absorption_at_10_per_μm_eV": 4.07, "direct_absorption_at_589_nm_per_μm": 0, "efficiency_of_an_ideal_solar_cell_0.5_μm_thick_by_direct_absorption_percent": 0.1}, "ground_state": {"method": "r²SCAN+U", "program": "dft", "energy_above_hull_meV_per_atom": 36, "magnetic_order": "ferromagnetic", "kind_of_order_is_decided_in_this_method": false}, "notes_on_the_results": {"notes": ["Every transition is moved up by 1.16 eV, which makes the least direct gap 3.85 eV, as in HSE06. The band gap in HSE06 is 3.72 eV, and without phonons nothing is absorbed between the two.", "The transition across r²SCAN+U's least direct gap, at Γ, is forbidden or nearly so: its Kane energy 2|p|²/m is under 0.01 eV. The first transition at that point whose mean Kane energy is 1 eV or more lies 1.39 eV higher.", "The polarisations' onsets lie close together: their spread, from where one reaches 1 per μm to where all do, is 0.02 eV.", "Up to 11 eV, the mean ε₂, smoothed by 0.1 eV, has peaks of 1.9 at 4.3 eV, 6.5 at 6.5 eV and 4.9 at 7.6 eV.", "The remaining notes are on the crystal's structure and ground state.", "The crystal lies 36 meV per atom above another structure of this formula, one from OQMD in space group Pna2_1.", "The magnetic order is undecided, since the lowest states are too close to rank with confidence.", "The gap depends on the order: in r²SCAN+U and on the same k-points, another state, with opposed spins and no net moment, has a gap that is 0.13 eV wider."]}, "run_times": {"this_property": ["HSE06 single point with band energies (18 atoms, 48 k-points, bands at 6 k-points, spin-polarised): 48 s on 16 vCPUs (AMD EPYC).", "r²SCAN+U single point with independent-particle optics (18 atoms, 256 k-points, 158 bands, k·p interpolation between the k-points, spin-polarised): 53 s on 16 vCPUs (AMD EPYC).", "r²SCAN+U single point with independent-particle optics (18 atoms, 256 k-points, 1 k-point for the optics, 58 empty bands, spin-polarised): 28 s on 16 vCPUs (AMD EPYC).", "Together these used 34 vCPU-minutes."]}}